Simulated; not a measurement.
{"formula": "C14H16N2OS", "space_group": "P2_1", "property": "electric field gradients and quadrupole couplings", "method": {"name": "r²SCAN+rVV10", "program": "dft", "known_error": "In our tests on 74 crystals, 83 quadrupole couplings of various elements lay typically 10% from the measured ones, and within 25% four times in five, though small ones can be far off."}, "notes": ["The gradients are for atoms at rest. Vzz is the tensor's principal value of largest size. A coupling is the size of eQVzz/h, for the isotope's tabulated quadrupole moment Q (Stone, IAEA, INDC(NDS)-0833, 2021). A site's number counts its element's sites in the structure's order.", "Our tests had no ²H, and no ¹⁴N in a molecule. Where water or a CH₃, NH₃ or NH₄ group turns, a measured coupling is an average, and can be far smaller.", "The remaining notes are on the crystal's structure and ground state.", "In a crystal of molecules, the gap in r²SCAN+rVV10 was typically 35 to 45% narrower than by G₀W₀ in our tests."], "caution": "Some of these results are doubtful; see the notes after them.", "structure": {"cell": {"a": 8.761, "b": 7.547, "c": 10.435, "beta": 110.31}, "sites": [["C", "2a", 0.0019, 0, 0.2086], ["C", "2a", 0.0313, 0.6713, 0.8416], ["C", "2a", 0.0271, 0.452, 0.6732], ["C", "2a", 0.0936, 0.7963, 0.7745], ["C", "2a", 0.0908, 0.5754, 0.6063], ["C", "2a", 0.1319, 0.9792, 0.8344], ["C", "2a", 0.1235, 0.7474, 0.6568], ["C", "2a", 0.2651, 0.5923, 0.2099], ["C", "2a", 0.281, 0.9813, 0.9636], ["C", "2a", 0.3317, 0.1641, 0.0254], ["C", "2a", 0.3225, 0.1848, 0.5834], ["C", "2a", 0.3716, 0.2371, 0.4782], ["C", "2a", 0.4148, 0.6437, 0.3149], ["C", "2a", 0.4731, 0.15, 0.1603], ["H", "2a", -0.0079, 0.2085, 0.0668], ["H", "2a", -0.0021, 0.3188, 0.6334], ["H", "2a", 0.0501, 0.904, 0.1554], ["H", "2a", 0.1147, 0.538, 0.5145], ["H", "2a", 0.147, 0.0723, 0.7593], ["H", "2a", 0.174, 0.8438, 0.6054], ["H", "2a", 0.197, 0.1831, 0.5776], ["H", "2a", 0.2283, 0.2294, 0.0415], ["H", "2a", 0.2675, 0.5664, 0.1078], ["H", "2a", 0.2577, 0.8939, 0.0388], ["H", "2a", 0.2968, 0.2823, 0.3779], ["H", "2a", 0.3651, 0.2459, 0.9524], ["H", "2a", 0.3809, 0.9214, 0.9387], ["H", "2a", 0.4406, 0.0658, 0.2323], ["H", "2a", 0.4199, 0.5907, 0.8539], ["H", "2a", 0.5095, 0.2794, 0.2082], ["O", "2a", 0.0011, 0.5414, 0.125], ["N", "2a", 0.135, 0.578, 0.2394], ["N", "2a", 0.4423, 0.1327, 0.6998], ["S", "2a", 0.4218, 0.7222, 0.4733]], "relaxed_in": "r²SCAN+rVV10", "starting_structure": "a measured one from the Crystallography Open Database"}, "values": {"sites": {"C1": {"Vzz_1e21_V_per_m2": 3.12, "asymmetry": 0.13}, "C2": {"Vzz_1e21_V_per_m2": 2.96, "asymmetry": 0.07}, "C3": {"Vzz_1e21_V_per_m2": 2.94, "asymmetry": 0.14}, "C4": {"Vzz_1e21_V_per_m2": 2.73, "asymmetry": 0.38}, "C5": {"Vzz_1e21_V_per_m2": 2.97, "asymmetry": 0.11}, "C6": {"Vzz_1e21_V_per_m2": 4.38, "asymmetry": 0.15}, "C7": {"Vzz_1e21_V_per_m2": 2.79, "asymmetry": 0.15}, "C8": {"Vzz_1e21_V_per_m2": 2.23, "asymmetry": 0.17}, "C9": {"Vzz_1e21_V_per_m2": 0.71, "asymmetry": 0.69}, "C10": {"Vzz_1e21_V_per_m2": -0.58, "asymmetry": 0.83}, "C11": {"Vzz_1e21_V_per_m2": -1.99, "asymmetry": 0.71}, "C12": {"Vzz_1e21_V_per_m2": -2.41, "asymmetry": 0.07}, "C13": {"Vzz_1e21_V_per_m2": -1.89, "asymmetry": 0.23}, "C14": {"Vzz_1e21_V_per_m2": 0.48, "asymmetry": 0.05}, "H1": {"Vzz_1e21_V_per_m2": 2.87, "asymmetry": 0.05, "isotope": "2H", "quadrupole_coupling_size_MHz": 0.198, "highest_NQR_line_MHz": 0.151}, "H2": {"Vzz_1e21_V_per_m2": 2.89, "asymmetry": 0.05, "isotope": "2H", "quadrupole_coupling_size_MHz": 0.2, "highest_NQR_line_MHz": 0.152}, "H3": {"Vzz_1e21_V_per_m2": 2.92, "asymmetry": 0.05, "isotope": "2H", "quadrupole_coupling_size_MHz": 0.202, "highest_NQR_line_MHz": 0.154}, "H4": {"Vzz_1e21_V_per_m2": 2.81, "asymmetry": 0.06, "isotope": "2H", "quadrupole_coupling_size_MHz": 0.194, "highest_NQR_line_MHz": 0.149}, "H5": {"Vzz_1e21_V_per_m2": 2.67, "asymmetry": 0.06, "isotope": "2H", "quadrupole_coupling_size_MHz": 0.185, "highest_NQR_line_MHz": 0.141}, "H6": {"Vzz_1e21_V_per_m2": 2.85, "asymmetry": 0.07, "isotope": "2H", "quadrupole_coupling_size_MHz": 0.197, "highest_NQR_line_MHz": 0.151}, "H7": {"Vzz_1e21_V_per_m2": 2.93, "asymmetry": 0.08, "isotope": "2H", "quadrupole_coupling_size_MHz": 0.203, "highest_NQR_line_MHz": 0.156}, "H8": {"Vzz_1e21_V_per_m2": 2.77, "asymmetry": 0.02, "isotope": "2H", "quadrupole_coupling_size_MHz": 0.191, "highest_NQR_line_MHz": 0.145}, "H9": {"Vzz_1e21_V_per_m2": 2.7, "asymmetry": 0.05, "isotope": "2H", "quadrupole_coupling_size_MHz": 0.187, "highest_NQR_line_MHz": 0.142}, "H10": {"Vzz_1e21_V_per_m2": 2.72, "asymmetry": 0.04, "isotope": "2H", "quadrupole_coupling_size_MHz": 0.188, "highest_NQR_line_MHz": 0.143}, "H11": {"Vzz_1e21_V_per_m2": 2.93, "asymmetry": 0.07, "isotope": "2H", "quadrupole_coupling_size_MHz": 0.203, "highest_NQR_line_MHz": 0.156}, "H12": {"Vzz_1e21_V_per_m2": 2.7, "asymmetry": 0.03, "isotope": "2H", "quadrupole_coupling_size_MHz": 0.187, "highest_NQR_line_MHz": 0.141}, "H13": {"Vzz_1e21_V_per_m2": 2.74, "asymmetry": 0.04, "isotope": "2H", "quadrupole_coupling_size_MHz": 0.19, "highest_NQR_line_MHz": 0.144}, "H14": {"Vzz_1e21_V_per_m2": 2.77, "asymmetry": 0.03, "isotope": "2H", "quadrupole_coupling_size_MHz": 0.192, "highest_NQR_line_MHz": 0.145}, "H15": {"Vzz_1e21_V_per_m2": 2.78, "asymmetry": 0.02, "isotope": "2H", "quadrupole_coupling_size_MHz": 0.192, "highest_NQR_line_MHz": 0.145}, "H16": {"Vzz_1e21_V_per_m2": 2.76, "asymmetry": 0.02, "isotope": "2H", "quadrupole_coupling_size_MHz": 0.191, "highest_NQR_line_MHz": 0.144}, "O": {"Vzz_1e21_V_per_m2": 20.1, "asymmetry": 0.89, "isotope": "17O", "quadrupole_coupling_size_MHz": 12.4, "highest_NQR_line_MHz": 3.35}, "N1": {"Vzz_1e21_V_per_m2": -11.2, "asymmetry": 0.58, "Vzz_axis": "at 34° to its shortest bond (to C)", "isotope": "14N", "quadrupole_coupling_size_MHz": 5.54, "highest_NQR_line_MHz": 4.96}, "N2": {"Vzz_1e21_V_per_m2": -8.44, "asymmetry": 0.15, "Vzz_axis": "at 57° to its shortest bond (to C)", "isotope": "14N", "quadrupole_coupling_size_MHz": 4.17, "highest_NQR_line_MHz": 3.28}, "S": {"Vzz_1e21_V_per_m2": 15.1, "asymmetry": 0.41, "isotope": "33S", "quadrupole_coupling_size_MHz": 25.3, "highest_NQR_line_MHz": 13.0}}}, "ground_state": {"method": "r²SCAN+rVV10", "program": "dft", "energy_above_hull_meV_per_atom": 235, "magnetic_order": "none"}, "notes_on_the_results": {"notes": ["By Löwdin's projections, N1's p orbital along the axis of Vzz holds 1.54 electrons, and the two across it 1.04 each on average; N2's p orbital along the axis of Vzz holds 1.58 electrons, and the two across it 1.15 each on average. These counts move charge from anions to cations, so they compare only between sites with like neighbours, and to about 0.03 electron. In our tests such counts followed large changes of a gradient, but not always those of about 10%.", "Where the asymmetry is near 1, Vzz's sign and axis say little.", "The remaining notes are on the crystal's structure and ground state.", "Its volume ends 8% smaller than in the measured structure from which it began. The calculation leaves out thermal and zero-point expansion."]}, "run_times": {"this_property": ["r²SCAN+rVV10 single point with electric field gradients (68 atoms, 72 k-points): 30 s on 16 vCPUs (AMD EPYC).", "r²SCAN+rVV10 single point (68 atoms, 72 k-points): 48 s on 16 vCPUs (AMD EPYC).", "Together these used 21 vCPU-minutes."]}}